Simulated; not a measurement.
{"formula": "Ni2AlO4", "space_group": "Fd-3m", "property": "surface energy and work function", "of": {"face": "(1 1 0)", "termination": "half a plane of NiO2, with NiAlO2 at 1.43 Å beneath it as cut"}, "method": {"name": "r²SCAN on a slab", "program": "dft", "known_error": "In our r²SCAN tests on four faces of Fe and Ni, work functions were 0.25 to 1.0 eV too low, and Fe's mean surface energy matched measurement; other magnets' are untested."}, "notes": ["The slab was started in the crystal's magnetic order, and no other was tried at the face.", "The surface stress is rough: in our test on one face of a metal, it went from 0.8 to 1.9 N/m with the mesh and the thickness.", "The moments are sizes, for each element's outermost atoms, however deep those lie. Each is within a sphere whose radius is about 0.4 of its atom's shortest bond, so a change in that bond at the face changes the value by that alone.", "The cut leaves half of one plane on each side, and a face that ends in a whole plane can have very different values.", "The cut breaks 17.3 Ni–O (2.00 Å) and 4.3 Al–O (1.80 Å) bonds per nm², for the two new faces together.", "The slab's atoms weren't shaken in DFT, so any distortion that orders the orbitals at the face may have been missed. In our tests with a U on six faces whose ions have a choice of orbitals, shaking lowered two surface energies, by 12 and 23%.", "The slab is bare and stoichiometric. A learned potential (PET-OMat) chose its cut and starting positions, from which r²SCAN relaxed it. A reconstruction may have been missed, and no other thickness was tried.", "The remaining notes are on the crystal's structure and ground state.", "Without a U, r²SCAN can turn an insulating oxide or halide with moments into a metal.", "r²SCAN can give a metal moments that are too large, or that the real one lacks, and can choose the wrong order."], "caution": "Some of these results are doubtful; see the notes after them.", "structure": {"origin_choice": 2, "cell": {"a": 8.091}, "sites": [["Ni", "16c", 0, 0, 0], ["Al", "8b", 0.375, 0.375, 0.375], ["O", "32e", 0.2468, 0.2468, 0.2468]], "relaxed_in": "r²SCAN", "starting_structure": "a calculated one from the Materials Project", "slab": {"atoms": 56, "thickness_A": 11.4, "surface_cell": {"a": 5.72, "b": 8.09, "gamma": 90.0}}}, "values": {"surface_energy_J_per_m2": 1.76, "work_function_eV": 6.2, "tensile_surface_stress_averaged_over_directions_N_per_m": -0.5, "outer_atoms_move_out_from_slab_middle_A": {"O": -0.16, "Ni": -0.17}, "moment_within_spheres_of_topmost_atoms_μB": {"Ni": 1.34}, "their_moment_within_spheres_in_the_crystal_μB": {"Ni": 1.34}}, "ground_state": {"method": "r²SCAN", "program": "dft", "energy_above_hull_meV_per_atom": 57, "magnetic_order": "ferromagnetic", "kind_of_order_is_decided_in_this_method": false}, "notes_on_the_results": {"notes": ["Relaxing moves Al atoms by up to 1.1 Å, so the values are of a face that has rearranged, and may no longer end as it was cut.", "In r²SCAN+U (U = 2.4 eV on Ni) the crystal is a metal. Here it's relaxed and cut without the U, which our slabs keep only for closed shells, or for magnets with a clear gap. The slab's d or f electrons may still have settled in other orbitals than the crystal's, which isn't checked directly.", "Another cut of this face gives 1.83 J/m², as the mean of its two sides.", "The remaining notes are on the crystal's structure and ground state.", "Another structure of this formula, one from the Materials Project in space group Imma, lies 10 meV per atom below the crystal.", "The magnetic order is undecided, since the lowest states are too close to rank with confidence."]}, "run_times": {"this_property": ["The learned potential PET-OMat, first guess at the structure, which DFT may not use (14 atoms): 13 s on 4 vCPUs (AMD EPYC).", "The learned potential PET-OMat, screening and relaxations of candidate slabs, 4 runs: from 74 s (at most 96 atoms, 1 face) to 4.8 min (at most 155 atoms, 2 faces) on 16 vCPUs, summing to 14 min.", "r²SCAN relaxation in a fixed cell (42 atoms, 49 k-points, spin-polarised, cell with vacuum, 7 steps): 6 s on one H100 GPU.", "r²SCAN relaxation in a fixed cell (84 atoms, 25 k-points, spin-polarised, cell with vacuum, 6 steps): 1.8 min on 16 vCPUs (AMD EPYC).", "r²SCAN single point, 2 runs (spin-polarised, cell with vacuum): 1.7 min (42 atoms, 100 k-points) and 2.0 min (84 atoms, 49 k-points) on 16 vCPUs (AMD EPYC).", "r²SCAN single point, 2 runs (spin-polarised): 2.8 min (14 atoms, 1,700 k-points) and 4.6 min (28 atoms, 833 k-points) on 4 vCPUs (AMD EPYC).", "r²SCAN relaxation in a fixed cell, 4 runs (spin-polarised, cell with vacuum): from 76 s (42 atoms, 49 k-points, 6 steps) to 3.3 min (56 atoms, 35 k-points, 8 steps) on 16 vCPUs (AMD EPYC), summing to 10 min.", "r²SCAN single point, 7 runs (spin-polarised): from 36 s (14 atoms, 1,400 k-points) to 3.3 min (84 atoms, 60 k-points, cell with vacuum) on 16 vCPUs (AMD EPYC), summing to 13 min.", "Together these used 12 vCPU-hours and 6 s of an H100.", "These runs were for 6 cuts of its faces together."]}}